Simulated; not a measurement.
{"formula": "MgHg4S5", "space_group": "I-4m2", "property": "spin–orbit splittings at the band edges", "method": {"name": "r²SCAN with spin–orbit coupling", "program": "dft", "known_error": "In our tests on 11 semiconductors with no atom heavier than tellurium, r²SCAN's split-off energies were typically 5% under the measured ones (in Carrier and Wei, arXiv:cond-mat/0403409), while its gaps are usually too narrow, and its spin splittings have had only one test against measurement (Sakano et al., arXiv:1205.3005)."}, "notes": ["The bands, and so the gap, were made self-consistent with spin–orbit coupling, with no atom moved.", "The remaining notes are on the crystal's structure and ground state.", "The ground state's two gaps alone don't show whether spin–orbit coupling has inverted the bands."], "caution": "Some of these results are doubtful; see the notes after them.", "structure": {"cell": {"a": 4.143, "c": 29.059}, "sites": [["Mg", "2a", 0, 0, 0], ["Hg", "4e", 0, 0, 0.1988], ["Hg", "4e", 0, 0, 0.4037], ["S", "2c", 0, 0.5, 0.25], ["S", "4f", 0, 0.5, 0.0448], ["S", "4f", 0, 0.5, 0.6476]], "relaxed_in": "r²SCAN+rVV10", "starting_structure": "a calculated one, made by putting other elements into a structure from the Materials Project or the Crystallography Open Database and relaxing it with the learned potential PET-OMat"}, "values": {"r²SCAN_gap_without_the_coupling_eV": 0.41, "r²SCAN_gap_with_the_coupling_eV": 0.35, "valence_top_at": "Γ", "conduction_bottom_at": "Γ", "valence_spin_splitting_meV": 4, "valence_spin_splitting_coefficient_α_eV_Å": 0.33, "conduction_spin_splitting_meV": 1, "conduction_spin_splitting_coefficient_α_eV_Å": 0.28}, "ground_state": {"method": "r²SCAN+rVV10", "program": "dft", "energy_above_hull_meV_per_atom": 50, "magnetic_order": "none"}, "notes_on_the_results": {"notes": ["In so narrow a gap the coupling may have inverted the bands, which this calculation doesn't check.", "r²SCAN's gap with the coupling, 0.35 eV, is well under HSE06's with spin–orbit coupling, 0.93, which can make the spin splittings many times too large.", "Without the coupling, the valence edge at Γ has three levels within 141 meV. With it, the second pair of levels there lies 74 meV lower than the first, and the third 191 meV lower. The closest fit to one threefold level has a split-off energy of 93 meV, with the reverse of the coupling's sign in p orbitals. That doesn't count as a value, since unrelated levels can fit an energy so far under their spread by chance.", "Without the coupling, the conduction edge isn't a threefold level that lies clear of the other bands, so it gets no split-off energy.", "Spins at the valence edge: the band's two branches lie 3.8 meV apart. The edge lies 0.006 Å⁻¹ from Γ, where time reversal makes them meet, and under 1 meV higher than the band there. Near Γ they part by 2αk, with a linear coefficient α of 0.33 eV Å across [0 0 1] and next to nothing along it. The two branches carry next to no spin. What they have is about 4% of a full spin, and its share on one axis, 50%, doesn't count.", "Spins at the conduction edge: the band's two branches lie 1.1 meV apart. Near Γ they part by 2αk, with a linear coefficient α of 0.28 eV Å across [0 0 1] and next to nothing along it. The spins turn the opposite way to k as k goes round the point, in Dresselhaus's pattern. Their component along any one axis makes up at most 50% of their squared length, with each direction of k weighted by its splitting squared.", "The remaining notes are on the crystal's structure and ground state.", "In r²SCAN+rVV10, a gap as narrow as this crystal's is often half the real one, or less."]}, "run_times": {"this_property": ["r²SCAN single point, 2 runs (10 atoms): 4 s (49 k-points) and 8 s (243 k-points) on 4 vCPUs (AMD EPYC).", "r²SCAN single point with band energies, 2 runs (10 atoms, 128 k-points): 13 s (bands at 3 k-points) and 21 s (bands at 74 k-points) on 4 vCPUs (AMD EPYC).", "r²SCAN+SOC single point with band energies (10 atoms, 81 k-points, with a search for the band edges): 95 s on 16 vCPUs (AMD EPYC).", "Together these used 28 vCPU-minutes."]}}